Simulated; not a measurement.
{"formula": "C5H5BrN2", "space_group": "P2_1/c", "property": "spin–orbit splittings at the band edges", "method": {"name": "r²SCAN with spin–orbit coupling", "program": "dft", "known_error": "In our tests on 11 semiconductors with no atom heavier than tellurium, r²SCAN's split-off energies were typically 5% under the measured ones (in Carrier and Wei, arXiv:cond-mat/0403409), while its gaps are usually too narrow, and its spin splittings have had only one test against measurement (Sakano et al., arXiv:1205.3005)."}, "notes": ["The bands, and so the gap, were made self-consistent with spin–orbit coupling, with no atom moved.", "The crystal has an inversion, which with time reversal keeps every level twofold, so no band's spins are split.", "Coordinates of k are in the reciprocal axes of the conventional cell.", "The remaining notes are on the crystal's structure and ground state.", "In a crystal of molecules, the gap in r²SCAN+rVV10 was typically 35 to 45% narrower than by G₀W₀ in our tests."], "caution": "The crystal's structure or ground state is in some doubt; see the notes after the results.", "structure": {"cell": {"a": 12.07, "b": 3.884, "c": 12.743, "beta": 109.43}, "sites": [["C", "4e", 0.1392, 0.1868, 0.3363], ["C", "4e", 0.1813, 0.5746, 0.0086], ["C", "4e", 0.2514, 0.1366, 0.3328], ["C", "4e", 0.297, 0.6371, 0.0095], ["C", "4e", 0.3317, 0.5357, 0.9219], ["H", "4e", 0.0566, 0.6405, 0.0842], ["H", "4e", 0.0733, 0.1828, 0.7682], ["H", "4e", 0.1943, 0.6856, 0.6544], ["H", "4e", 0.2766, 0.235, 0.2645], ["H", "4e", 0.4201, 0.5873, 0.9226], ["N", "4e", 0.1042, 0.0832, 0.4201], ["N", "4e", 0.1444, 0.6578, 0.0942], ["Br", "4e", 0.4071, 0.6493, 0.6359]], "relaxed_in": "r²SCAN+rVV10", "starting_structure": "a measured one from the Crystallography Open Database"}, "values": {"r²SCAN_gap_without_the_coupling_eV": 3.34, "r²SCAN_gap_with_the_coupling_eV": 3.34, "valence_top_at": "near k = (0.03, 0.31, 0.03)", "conduction_bottom_at": "zone-boundary point k = (0, 0.5, 0)", "valence_spin_splitting_meV": 0, "valence_spin_splitting_coefficient_α_eV_Å": 0, "conduction_spin_splitting_meV": 0, "conduction_spin_splitting_coefficient_α_eV_Å": 0}, "ground_state": {"method": "r²SCAN+rVV10", "program": "dft", "energy_above_hull_meV_per_atom": 279, "magnetic_order": "none"}, "notes_on_the_results": {"notes": ["Without the coupling, neither edge is a threefold level that lies clear of the other bands, so no split-off energy is given.", "The remaining notes are on the crystal's structure and ground state.", "Learned potentials relaxed some other structures of this formula and put them higher, and DFT didn't calculate them, so one may still be lower."]}, "run_times": {"this_property": ["r²SCAN single point, 2 runs (52 atoms): 5 s (18 k-points) and 11 s (72 k-points) on 16 vCPUs (AMD EPYC).", "r²SCAN single point with band energies, 3 runs (52 atoms, 18 k-points): from 5 s (bands at 9 k-points) to 13 s (bands at 51 k-points) on 16 vCPUs (AMD EPYC), summing to 30 s.", "r²SCAN+SOC single point with band energies (52 atoms, 18 k-points, with a search for the band edges over many further k-points): 22 s on 16 vCPUs (AMD EPYC).", "Together these used 18 vCPU-minutes."]}}